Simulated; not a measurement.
{"formula": "Sr6BiSe4", "space_group": "Cmcm", "property": "magnetic ground state among collinear orders", "method": {"name": "r²SCAN+rVV10", "program": "dft", "known_error": "On metals with no moment on V to Ni or in an f shell in our tests, it told rightly whether a magnet has a net moment or is an antiferromagnet in 4 of 7, gave moments to 7 of 18 that have no magnetic order, and made weak magnets' moments several times too large. Its competing phases and elements may have used any of our builds. Put on one zero, their energies agreed within 0.13 meV per atom in nine of ten, but about one magnetic run in fifty ended in another state."}, "notes": ["The moments are spins alone, and a site's is that within a sphere whose radius is about 0.4 of its atom's shortest bond.", "A label such as Sr2 counts that element's sites, in the structure's order.", "The values with spin–orbit coupling rest on a further run, with no atom moved and the spins started along c. All the others leave it out.", "The polarisation is averaged over about 0.1 eV.", "r²SCAN+rVV10 can give a metal moments that are too large, or that the real one lacks, and can choose the wrong order."], "caution": "Some of these results are doubtful; see the notes after them.", "values": {"magnetic_order": "ferromagnetic", "kind_of_order_is_decided_in_this_method": false, "net_moment_μB_per_formula_unit": 0.99, "magnetisation_T": 0.032, "site_moments_μB": {"Sr2": 0.07, "Sr4": 0.05}, "spin_polarisation_at_fermi_level_percent": 27, "with_spin_orbit": {"net_spin_moment_μB_per_formula_unit": 0.98}, "without_it_on_the_same_k_points": {"net_spin_moment_μB_per_formula_unit": 0.99}, "list_of_orders": [{"order": "parallel spins", "energy_meV_per_magnetic_atom": 0}, {"order": "no moments", "energy_meV_per_magnetic_atom": 83}]}, "structure": {"cell": {"a": 4.515, "b": 14.52, "c": 22.371}, "sites": [["Sr", "4a", 0, 0, 0], ["Sr", "4c", 0, 0.1673, 0.25], ["Sr", "8f", 0, 0.2713, 0.5861], ["Sr", "8f", 0, 0.4574, 0.1648], ["Bi", "4c", 0, 0.8381, 0.25], ["Se", "8f", 0, 0.0929, 0.122], ["Se", "8f", 0, 0.3624, 0.0419]], "relaxed_in": "r²SCAN+rVV10", "starting_structure": "a calculated one from the Alexandria database"}, "ground_state": {"method": "r²SCAN+rVV10", "program": "dft", "energy_above_hull_meV_per_atom": 44}, "notes_on_the_results": {"notes": ["By their coarse meshes of k-points, the list's energies can be several meV off.", "The magnetic order is undecided, since a rougher run with opposed spins, which are slight within the atomic spheres, ended near or below parallel spins and wasn't followed up. The values are for the lowest of the other states.", "No state is clearly lower than this one, of those found from eight collinear starts. The list's distances and energies, per magnetic atom, are from rougher runs with fewer k-points, on the structure relaxed from parallel spins. With the two compared states relaxed and with the full k-points, the best other state lies 81 meV per magnetic atom higher. Most of the moment lies outside the spheres of the atoms that count as magnetic, so these energies aren't couplings between those atoms' spins. One rougher run, whose opposed spins are slight within the atomic spheres, ended 1.4 meV per magnetic atom below parallel spins, and isn't counted among the other states. So parallel spins may lead by less or not at all. The atoms that count as magnetic here are half of the Sr.", "It isn't a half-metal: the minority spin has a gap of 0.81 eV, but the bands that touch have opposite spins.", "The ground state's bands, in r²SCAN+rVV10, touch or overlap only slightly, and that functional can close a real gap."]}}